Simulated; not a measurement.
{"formula": "CdAlAsSe", "space_group": "R3m", "property": "point defect", "of": {"defect": "O on As's site"}, "method": {"name": "r²SCAN+rVV10 supercell at one k-point, searched from several starting structures in PBEsol, corrected for its size, and set against HSE06's band edges", "program": "VASP 6.6.1, with our DFT code for the band edges and the permittivity, and pydefect 0.10.1 for the correction", "known_error": "Twenty donors' levels were 0.15 eV from measured ones on average, but the seven deeper than 0.1 eV were 0.4 off and the worst 1.4; formation energies were 0.5 eV off for Schottky and Frenkel pairs, nearly all in halides, and a like calculation of neutral oxygen vacancies was 0.8 eV off."}, "notes": ["Charges from +1 to −1 were calculated, in a supercell of 48 atoms whose images lie 11.0 Å apart. There, at one mean-value k-point, away from Γ, VASP relaxed nine defect structures with PBEsol, and then, with r²SCAN+rVV10, the best at each charge that the defect held. A relaxation stops, often at its first step in the second functional, once it is predicted to gain under 4 meV more in the first or 8 meV in the second, and that gain is counted. One that runs out of steps may have up to 50 meV left. The size correction (after Kumagai and Oba) uses a static permittivity of 10.0 to 10.5 by axis.", "O₂ is taken as no richer than at 1000 K and 1 bar, and all else is at 0 K.", "Only the nearest neighbours are listed, so longer bonds may be left out.", "The remaining notes are on the crystal's structure and ground state.", "The gap in r²SCAN+rVV10 is typically 20 to 30% too narrow, by our tests."], "values": {"host_band_gap_eV": 2.01, "stable_charges": [1, -1], "transition_levels": [{"charges": "+1/-1", "above_valence_band_eV": 1.07, "below_conduction_band_eV": 0.94}], "formation_energy_with_fermi_level_at_valence_band_top_eV": {"+1": 2.21, "0": 3.43, "-1": 4.35}, "formation_energy_with_fermi_level_in_mid_gap_eV": 3.21, "growth_for_these_energies": {"favours_the_defect": "most", "chemical_potentials_from_elements_at_0_K_eV": {"O": -5.32, "As": -0.78}, "in_equilibrium_with": ["the phases into which the crystal would decompose, in its place", "elemental Cd", "solid CdSe from the Materials Project", "solid Al₂O₃ from the Materials Project", "solid CdAl₂Se₄ from the Materials Project"]}, "capture_of_a_carrier": {"charge_before": 0, "captures": "electron", "zero_phonon_line_eV": 1.09, "relaxation_energy_eV": 0.73, "mean_phonon_energy_meV": 27, "huang_rhys_factor": 27.3, "classical_barrier_to_nonradiative_capture_eV": 0.05, "emission_peak_if_radiative_eV": null, "emission_width_at_300_K_eV": null}}, "structure": {"cell": {"a": 4.104, "c": 20.663}, "sites": [["Cd", "3a", 0, 0, 0], ["Al", "3a", 0, 0, 0.4935], ["As", "3a", 0, 0, 0.1254], ["Se", "3a", 0, 0, 0.6105]], "relaxed_in": "r²SCAN+rVV10", "starting_structure": "a calculated one, made by putting other elements into a structure from the Materials Project or the Crystallography Open Database and relaxing it with the learned potential PET-OMat"}, "ground_state": {"method": "r²SCAN+rVV10", "program": "our DFT code", "energy_above_hull_meV_per_atom": 11, "magnetic_order": "none"}, "notes_on_the_results": {"notes": ["Aligned by the mean electrostatic potential, HSE06's valence-band top lies 0.24 eV below r²SCAN+rVV10's, and its conduction-band bottom 0.14 eV above r²SCAN+rVV10's, whose gap is 1.62 eV with the supercell's settings. Unless it is said below, a deep level stays put while those edges move, so its depth changes by that edge's shift.", "The level (+1/−1) takes more than one electron at once (negative U), and there the charge 0 lies 0.15 eV higher.", "At a charge of +1, it has 3 Al at 1.95 Å, where As had 3 Al at 2.48 Å and 1 Cd at 2.59 Å (of which 1 Cd is now 4.09 Å away), and lies 0.5 Å off the site, and one Cd atom has moved 1.0 Å away from the defect's site. At a charge of −1, it has 2 Al at 1.75 Å and 1 Cd at 2.78 Å, where As had 3 Al at 2.48 Å and 1 Cd at 2.59 Å (of which 1 Al is now 3.40 Å away), and lies 1.1 Å off the site, and one Cd atom has moved 1.2 Å towards the defect's site.", "These energies put the crystal 11 meV per atom above its competing phases of other formulas, which is within the functional's error, so it is taken as level with them, which narrows the chemical potentials' range or fixes them.", "At a charge of 0 the defect can capture an electron from the conduction-band bottom, which frees 1.09 eV. The atoms then move, by 5.8 amu^½ Å in mass-weighted distance, and give 0.73 eV to phonons, so the emission peaks at 0.37 eV. Of that relaxation, 0.07 eV is the correction for the cell's size, mostly for the ions' polarisation beyond it. The motion and its forces are only those within the cell. By the forces that set off that motion, the phonons' mean energy is 27 meV, and so the Huang–Rhys factor is 27. That makes the band 0.33 eV wide at half its height in the cold, and 0.48 eV at 300 K. The two states' parabolas cross 0.05 eV up, which is the classical barrier to capture without light. Any error in HSE06's gap passes into these energies. This capture is at the level (0/−1), 0.91 eV above the valence-band top and 1.09 eV below the conduction-band bottom. That isn't among the levels above, since the state at a charge of 0 misses being stable by 0.15 eV where it comes nearest. In that state, with one unpaired electron and 56% of the atoms' spin on one Cd, one O and one Al, it has 2 Al at 1.80 Å and 1 Cd at 2.49 Å, where As had 3 Al at 2.48 Å and 1 Cd at 2.59 Å (of which 1 Al is now 3.34 Å away), and lies 0.8 Å off the site, and one Cd atom has moved 0.8 Å towards the defect's site. Stiff modes rule the phonons' mean energy, so the Huang–Rhys factor is a lower bound. By these energies so much of what the capture frees goes to phonons that it would hardly give light, so its peak and width are only for information. In our tests in GaN, this method's emission peaks were 0.15 to 0.9 eV too low."]}, "run_times": {"this_property": ["Our DFT code, r²SCAN single point, 2 runs (4 atoms): 6 s (108 k-points) and 7 s (400 k-points) on 4 vCPUs (Intel Xeon 6975P-C).", "Our DFT code, r²SCAN single point with band energies, 3 runs (4 atoms): from 4 s (108 k-points, bands at 3 k-points) to 10 s (108 k-points, bands at 68 k-points) on 4 vCPUs, summing to 21 s.", "Our DFT code, HSE06 single point (4 atoms, 108 k-points): 13 s on 16 vCPUs (AMD EPYC).", "Our DFT code, r²SCAN DFPT Γ-point phonons, permittivity and Born charges with their ground state (4 atoms, 196 k-points, 9×9×9 k-mesh for the density and further k-points of its own for the field's response): 78 s on 4 vCPUs (AMD EPYC).", "pydefect, finite-size charge corrections, 13 runs: 2 to 3 s each on 4 vCPUs, summing to 30 s.", "Its runs, timed or not, include those on the perfect crystal, and any on an element, but not those behind its hull of competing phases."]}}